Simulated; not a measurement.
{"formula": "Sr2WN3", "space_group": "P-1", "property": "Seebeck coefficient against doping and temperature", "of": {"carriers": "holes"}, "method": {"name": "Boltzmann equation at a constant relaxation time, on r²SCAN's bands with spin–orbit coupling", "program": "The DFT code and BoltzTraP2 26.3.1", "known_error": "In our only tests with gaps over 1 eV in r²SCAN, on three oxides and TiCoSb, whose gaps reach 2.2 eV, it fell short of all 14 measured coefficients, typically by a third."}, "notes": ["BoltzTraP2 interpolated the bands from 400 k-points that symmetry leaves distinct, and misses further points near the edges by about 1 meV.", "Each mass is that of one parabolic band with as many holes and the same conductivity or Seebeck coefficient. Those are of the holes alone, and count the undoped crystal's own among them.", "The values without an axis are for grains of all orientations side by side. In so low a symmetry the axes are the conductivity's principal ones, which are found anew at each doping and temperature.", "While one sign of carrier conducts, the coefficient depends on how the relaxation time changes with energy, and not on its length. The second set of values has scattering in proportion to the density of states, which in doped crystals missed measurements by more, nearly always falling short, and sometimes had the wrong sign.", "The highest power factor is sought among the dopings of 10¹⁷ to 10²¹ per cm³ that give the coefficient the carriers' own sign, and leave the Fermi level within 0.5 eV of the gap.", "Doping only moves the Fermi level in the static crystal's bands, which is crude at 10²¹ per cm³. Phonon drag and polarons are left out, and whether the crystal can be so doped or so heated isn't calculated.", "The remaining notes are on the crystal's structure and ground state.", "The gap in r²SCAN is typically 20 to 30% too narrow, by our tests."], "caution": "Some of these results are doubtful; see the notes after them.", "structure": {"cell": {"a": 5.939, "b": 6.154, "c": 6.884, "alpha": 72.69, "beta": 68.51, "gamma": 63.92}, "sites": [["Sr", "2i", 0.0822, 0.1923, 0.1815], ["Sr", "2i", 0.3457, 0.5648, 0.2892], ["W", "2i", 0.3482, 0.0629, 0.6935], ["N", "2i", 0.0988, 0.3662, 0.7548], ["N", "2i", 0.3129, 0.9036, 0.4917], ["N", "2i", 0.4106, 0.829, 0.9239]], "relaxed_in": "r²SCAN", "starting_structure": "a guess, made by putting other elements into another crystal's structure, and relaxing or resizing it with learned potentials"}, "values": {"net_doping_per_cm3": [1e+18, 1e+19, 1e+20, 1e+21], "seebeck_coefficient_microvolt_per_K": {"300 K": [728, 529, 332, 138], "600 K": [769, 571, 372, 170], "900 K": [-226, 548, 383, 179]}, "seebeck_coefficient_with_scattering_by_density_of_states_microvolt_per_K": {"300 K": [682, 484, 288, 104], "600 K": [742, 552, 354, 157], "900 K": [-683, 278, 373, 176]}, "seebeck_coefficient_by_axis_microvolt_per_K": {"best conducting": {"300 K": [724, 526, 328, 134], "600 K": [766, 568, 369, 166], "900 K": [46, 563, 381, 176]}, "second": {"300 K": [748, 550, 352, 154], "600 K": [779, 581, 382, 178], "900 K": [-514, 552, 389, 184]}, "third": {"300 K": [704, 506, 309, 122], "600 K": [764, 568, 370, 172], "900 K": [-337, 440, 386, 185]}}, "conductivity_over_relaxation_time_1e18_per_ohm_m_s": {"300 K": [0.0057, 0.057, 0.56, 4.8], "600 K": [0.0035, 0.035, 0.35, 3.1], "900 K": [0.0077, 0.025, 0.25, 2.2]}, "conductivity_over_relaxation_time_by_axis_1e18_per_ohm_m_s": {"best conducting": {"300 K": [0.011, 0.11, 1.1, 9.4], "600 K": [0.0068, 0.068, 0.67, 5.9], "900 K": [0.01, 0.048, 0.47, 4.2]}, "second": {"300 K": [0.004, 0.04, 0.39, 3.7], "600 K": [0.0028, 0.028, 0.28, 2.5], "900 K": [0.0071, 0.021, 0.2, 1.8]}, "third": {"300 K": [0.0017, 0.017, 0.17, 1.3], "600 K": [0.00097, 0.0097, 0.095, 0.83], "900 K": [0.0061, 0.0076, 0.068, 0.61]}}, "undoped_seebeck_coefficient_microvolt_per_K": {"600 K": -837, "900 K": -615}, "undoped_seebeck_coefficient_with_scattering_by_density_of_states_microvolt_per_K": {"600 K": -983, "900 K": -667}, "undoped_seebeck_coefficient_by_axis_microvolt_per_K": {"best conducting": {"600 K": -988, "900 K": -696}, "second": {"600 K": -651, "900 K": -511}, "third": {"600 K": -849, "900 K": -620}}, "undoped_conductivity_over_relaxation_time_1e18_per_ohm_m_s": {"600 K": 0.00021, "900 K": 0.014}, "undoped_conductivity_over_relaxation_time_by_axis_1e18_per_ohm_m_s": {"best conducting": {"600 K": 0.00025, "900 K": 0.017}, "second": {"600 K": 0.00022, "900 K": 0.014}, "third": {"600 K": 0.00017, "900 K": 0.012}}, "undoped_carriers_of_each_sign_per_cm3": {"600 K": 5800000000000000.0, "900 K": 4.3e+17}, "fermi_level_below_the_valence_band_top_eV": {"300 K": [-0.17, -0.11, -0.04, 0.03], "600 K": [-0.38, -0.26, -0.14, -0.02], "900 K": [-0.6, -0.43, -0.25, -0.07]}, "conductivity_mass_in_electron_masses": {"300 K": [5.0, 5.0, 5.1, 5.9], "600 K": [8.0, 8.0, 8.1, 9.1], "900 K": [11, 11, 11, 13]}, "seebeck_mass_in_electron_masses": {"300 K": [6.1, 6.1, 6.1, 5.4], "600 K": [4.2, 4.2, 4.2, 3.7], "900 K": [3.1, 3.1, 3.1, 2.7]}, "highest_power_factor_over_relaxation_time_1e10_W_per_m_K2_s": {"300 K": 10, "600 K": 9.2, "900 K": 7.2}, "doping_at_that_power_factor_per_cm3": {"300 K": 6e+20, "600 K": 7e+20, "900 K": 8e+20}, "seebeck_coefficient_at_that_power_factor_microvolt_per_K": {"300 K": 182, "600 K": 198, "900 K": 204}, "gap_of_these_bands_eV": 1.16}, "ground_state": {"method": "r²SCAN", "program": "dft", "energy_above_hull_meV_per_atom": 31, "magnetic_order": "none"}, "notes_on_the_results": {"notes": ["The undoped crystal's own electrons and holes change the coefficient by 10 μV/K or more up to 10¹⁹ per cm³ at 900 K, and the second set's often at heavier doping and lower temperature too. Those values, of which some even have their sign reversed, hang on the gap, and on giving electrons and holes the same relaxation time. r²SCAN usually makes a gap too narrow. HSE06 gives these bands a gap of 1.71 eV.", "The bands have a gap of 1.16 eV, against a gap of 1.15 eV without spin–orbit coupling.", "Within 0.3 eV of their top, the valence bands have maxima at a point near k = (0.03, 0.25, −0.33) (2 valleys). Here k is in the reciprocal axes of the conventional cell. Valleys with a barrier of under 15 meV between them count as one.", "The undoped values hang on the gap, and the coefficient above all on the assumption that electrons and holes have the same relaxation time. At 600 K they hold only for a perfect crystal, since a real one's defects can outnumber so few carriers. At 600 K the coefficient can be tens of μV/K off, since the sums count no state over 18 kT from the Fermi level. At 300 K the gap is too wide for the sums to give them."]}, "run_times": {"this_property": ["r²SCAN+SOC single point with band energies, 3 runs (12 atoms, 48 k-points): from 20 s (bands at 106 k-points) to 34 s (bands at 92 k-points) on 16 vCPUs, summing to 87 s.", "BoltzTraP2, band interpolation and Boltzmann transport (12 atoms, 4 bands, 400 irreducible k-points): 5 s on 4 vCPUs (AMD EPYC).", "BoltzTraP2, band interpolation and search for valleys (12 atoms, 4 bands, 400 irreducible k-points): 4 s on 4 vCPUs (AMD EPYC).", "Together these used 24 vCPU-minutes."]}}